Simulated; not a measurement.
{"formula": "PbTiO3", "space_group": "P2/c", "property": "band gap", "method": {"name": "HSE06, without phonons or spin–orbit coupling, but for the values that name the coupling", "program": "dft", "known_error": "In our tests on 25 oxides of early transition metals to which it gave 2 to 4 eV, HSE06 missed the measured gap, mostly an edge of absorption, by 0.4 eV on average, and was usually too wide."}, "notes": ["The change that spin–orbit coupling makes to the gap is from HSE06 made self-consistent with it.", "Coordinates of k are in the reciprocal axes of the conventional cell."], "caution": "The crystal's structure or ground state is in some doubt; see the notes after the results.", "structure": {"cell": {"a": 5.68, "b": 5.169, "c": 6.022, "beta": 105.38}, "sites": [["Pb", "2e", 0, 0.2089, 0.25], ["Ti", "2f", 0.5, 0.706, 0.25], ["O", "2b", 0.5, 0.5, 0], ["O", "4g", 0.2293, 0.1032, 0.6521]], "relaxed_in": "r²SCAN", "starting_structure": "a calculated one from the Alexandria database"}, "values": {"band_gap_eV": 3.9, "gap_type": "indirect", "valence_top_at": "zone-boundary point k = (0.5, 0.5, 0)", "conduction_bottom_at": "zone-boundary point k = (0.5, 0, 0)", "least_direct_gap_eV": 4.06, "least_direct_gap_at": "zone-boundary point k = (0.5, 0.5, 0)", "band_gap_with_spin_orbit_eV": 3.72, "least_direct_gap_with_spin_orbit_eV": 4.02}, "ground_state": {"method": "r²SCAN", "program": "dft", "energy_above_hull_meV_per_atom": 52, "band_gap_eV": 3.14, "band_gap_with_spin_orbit_eV": 3.03, "magnetic_order": "none"}, "notes_on_the_results": {"notes": ["The remaining notes are on the crystal's structure and ground state.", "The crystal's relaxation began in space group C2/c with 20 atoms in the primitive cell, and ended within 0.03 Å of the higher symmetry of space group P2/c.", "The crystal lies 52 meV per atom above another structure of this formula, a measured one (COD 2107521) in space group P4mm."]}, "run_times": {"this_property": ["HSE06 single point with band energies, 2 runs (10 atoms): 12 s (24 k-points, bands at 2 k-points) and 13 s (30 k-points, bands at 3 k-points) on 16 vCPUs (AMD EPYC).", "HSE06+SOC single point with band energies (10 atoms, 24 k-points, bands at 2 k-points): 80 s on 16 vCPUs (AMD EPYC).", "Together these used 28 vCPU-minutes."]}}